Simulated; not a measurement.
{"material": "amorphous Cu₆₁Si₃₉", "nominal_atomic_percent": {"Cu": 61.0, "Si": 39.0}, "how_its_cells_were_made": "The learned potential PET-MAD-S 1.6 cooled 6 melts of about 100 atoms (starting temperature 1000 to 1100 K) at 11 to 12 K/ps, with its pressure corrected to DFT's, to 45% of their starting temperature, and then to 300 K in a few ps. VASP, in r²SCAN at one k-point, without spin, then relaxed each glass's atoms and volume at 0 K. So fast a quench leaves more disorder than a real glass has, and the composition may really crystallise or unmix.", "cell": "Number 3 of 6. One cell's values scatter about the glass's.", "atoms_in_the_cell": {"Cu": 60, "Si": 38}, "structure": {"method": "A learned potential's quench, relaxed in r²SCAN by VASP.", "cubic_cell_side_angstrom": 10.854, "positions_angstrom": {"Cu": [[10.59, 4.43, 10.82], [8.62, 7.32, 10.14], [7.47, 1.6, 2.46], [2.52, 9.4, 6.63], [8.01, 8.4, 4.05], [10.22, 8.02, 6.24], [1.06, 0.64, 5.93], [1.53, 5.95, 3.34], [9.32, 7.94, 1.96], [4.37, 9.07, 8.82], [8.45, 2.69, 8.93], [5.6, 7.07, 9.76], [0.91, 8.29, 2.5], [10.35, 1.33, 7.97], [0.04, 3.06, 6.18], [0.33, 2.22, 1.24], [10.48, 4.8, 4.44], [4.72, 2.72, 4.92], [6.47, 3.45, 6.61], [8.61, 8.87, 7.95], [1.93, 2.39, 7.77], [10.8, 10.48, 1.68], [1.56, 7.97, 4.87], [4.08, 0.55, 7.93], [6.53, 10.38, 1.42], [10.74, 5.5, 6.92], [2.57, 4.97, 7.85], [4.95, 1.41, 1.17], [4.7, 8.86, 0.54], [8.85, 9.74, 0.22], [4.0, 2.66, 9.52], [7.31, 1.61, 0.0], [7.01, 7.94, 0.99], [6.2, 1.81, 8.4], [5.05, 4.87, 8.36], [3.62, 0.37, 5.22], [6.47, 5.53, 0.52], [2.17, 4.92, 1.19], [4.35, 4.97, 5.97], [3.94, 8.8, 4.59], [10.53, 10.01, 9.24], [3.34, 7.64, 2.34], [6.3, 7.95, 7.65], [1.9, 8.64, 9.24], [7.95, 0.27, 4.65], [3.26, 0.04, 10.27], [5.99, 0.82, 6.11], [8.12, 0.18, 8.96], [5.95, 7.37, 5.16], [8.8, 5.49, 1.21], [4.14, 10.29, 2.64], [1.2, 1.44, 9.97], [3.23, 1.79, 3.17], [5.03, 5.73, 2.65], [6.46, 4.88, 4.59], [2.78, 2.62, 0.78], [8.54, 6.15, 5.27], [8.17, 3.99, 3.12], [1.49, 6.24, 10.1], [10.62, 7.48, 8.64]], "Si": [[8.64, 10.22, 2.59], [8.62, 3.69, 5.41], [9.74, 1.1, 10.51], [10.56, 3.75, 8.5], [8.19, 1.69, 6.69], [5.82, 3.26, 2.96], [7.38, 6.37, 2.86], [1.77, 3.83, 9.82], [8.39, 4.91, 9.78], [3.99, 6.32, 0.47], [1.87, 5.01, 5.52], [5.63, 0.89, 3.72], [2.33, 9.17, 0.77], [10.27, 7.21, 4.07], [1.53, 3.55, 3.03], [3.48, 6.81, 8.93], [10.16, 2.68, 3.37], [1.7, 10.84, 8.24], [7.24, 9.4, 6.06], [0.11, 8.28, 0.04], [0.16, 6.27, 1.41], [5.65, 8.36, 2.91], [8.94, 3.01, 1.14], [6.64, 5.8, 6.85], [10.32, 0.45, 4.04], [3.6, 6.5, 4.44], [6.89, 9.03, 9.7], [1.6, 7.23, 7.17], [4.18, 2.8, 7.14], [9.68, 10.45, 6.43], [6.34, 3.65, 9.94], [2.35, 2.64, 5.28], [8.71, 6.39, 7.82], [4.91, 9.57, 6.57], [2.12, 0.54, 1.52], [5.59, 0.15, 9.99], [4.73, 3.91, 0.93], [1.83, 10.22, 3.88]]}}, "density": {"method": "The volume that VASP's r²SCAN gave after the learned potential's quench.", "known_error": "Against 31 measured amorphous metals it was 3% high on average, and its root-mean-square error in a change was 9%.", "g_per_cm3": 6.34}, "resistivity": {"method": "Calculated by the Kubo–Greenwood formula, in r²SCAN without spin, by our plane-wave PAW DFT code, at 500 eV on a shifted 3×3×3 mesh. The formula's delta function is broadened to a half-width of 0.1 eV at 1/e of its height. The conductivity is averaged over the axes. The structure is VASP's relaxed one, with no thermal motion, so the temperature enters only by the Fermi function. Spin–orbit coupling, localisation beyond the cell, and a real sample's impurities, voids and surfaces are left out.", "known_error": "It narrowly missed our bar on 93 measured amorphous metals with under 40% of Mn, Fe and Co. It was about 10% low on average, and the root-mean-square error of the logarithm was 26% (32% among films), against 53% for one constant. By a split made afterwards, the 71 that are based on transition metals give 21% against 28%, with 83% of clearly different pairs in the right order, where our bar is 85%. All ten that measure over 300 µΩ cm came out at 0.4 to 0.7 of that. Only one of the 93 held nitrogen, and none was a boride or phosphide of an early transition metal.", "cautions": ["Some of these results are doubtful; see the notes after them."], "at_300_k_microohm_cm": 143.0, "at_other_broadenings_microohm_cm": {"0.05 eV": 214.0, "0.2 eV": 134.0, "0.4 eV": 124.0}, "notes_on_the_results": {"cautions": ["Halving or doubling the broadening changes it by over a fifth, so it isn't converged.", "Among the checked alloys that were calculated at 100 to 200 µΩ cm, one constant did as well as this method (22%), so a small difference from another such alloy may not be real."]}}, "density_of_states": {"method": "Our sums over the same levels, in r²SCAN without spin, by our plane-wave PAW DFT code, each broadened by exp(−x²/s²) with s = 0.15 eV, and counting both spins.", "known_error": "It wasn't checked against measurements. A measured Sommerfeld coefficient is larger than the bare one, by the electrons' coupling to vibrations and spins.", "at_the_fermi_level_per_ev_and_atom": 0.26}, "run_times": ["r²SCAN ground state and Kubo–Greenwood sums in our DFT code (98 atoms): 195 s on 16 vCPUs (AMD EPYC)."]}